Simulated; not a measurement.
{"formula": "ScZrAuZn", "space_group": "Pmm2", "property": "altermagnetism and spin splitting", "method": {"name": "r²SCAN", "program": "dft", "known_error": "Its classing of a given order agreed with a second analysis for all 137 antiferromagnets in our tests, so it is as sure as the calculated order and structure."}, "notes": ["These values belong to the calculated collinear order, which may well not be the real one, and another order would have others.", "The values leave out spin–orbit coupling.", "The remaining notes are on the crystal's structure and ground state.", "r²SCAN can give a metal moments that are too large, or that the real one lacks, and can choose the wrong order."], "caution": "The crystal's structure or ground state is in some doubt; see the notes after the results.", "values": {"is_altermagnet": false, "largest_spin_moment_within_a_sphere_μB": 0.45}, "structure": {"cell": {"a": 3.343, "b": 6.745, "c": 6.742}, "sites": [["Sc", "2g", 0, 0.2409, 0], ["Zr", "2g", 0, 0.2663, 0.4891], ["Au", "1c", 0.5, 0, 0.7386], ["Au", "1d", 0.5, 0.5, 0.7869], ["Zn", "1c", 0.5, 0, 0.2603], ["Zn", "1d", 0.5, 0.5, 0.2239]], "relaxed_in": "r²SCAN", "starting_structure": "a calculated one from the Alexandria database"}, "ground_state": {"method": "r²SCAN", "program": "dft", "energy_above_hull_meV_per_atom": 69, "magnetic_order": "antiferromagnetic", "kind_of_order_is_decided_in_this_method": false}, "notes_on_the_results": {"notes": ["In the calculated order, spins are parallel out to 3.34 Å, and opposed in all of the Zr–Zr pairs at 3.59 Å and in none at 4.60 Å. The real crystal's pattern can be another.", "It isn't an altermagnet, since a translation takes one spin's atoms to the other's, which makes the two spins' bands the same at every k-point. None of the orders that were searched is one.", "The remaining notes are on the crystal's structure and ground state.", "The crystal's relaxation began in space group P4mm with 4 atoms in the primitive cell, and didn't keep that symmetry.", "The magnetic order is undecided, since the lowest states are too close to rank with confidence."]}}